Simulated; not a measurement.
{"subject": "A step of wet etching: the Al–N bond of AlCl₂(H₂O)–NHAl(OH)₂(H₂O), attacked in water by water, with 3 further water molecules", "context": "The cluster is a free molecule that stands for one site of AlN, with no lattice to hold it. A metal starts with at most four neighbours here, fewer than it has in many solids, and so may react far more easily than its film. Its levels include its uptake of water, which is taken to be fast, so they aren't like for like with a nonmetal's. It can take up only the case's own few waters, which it shares with any second metal, so it may still have too few. The etchant is met in rinses and every aqueous bath. Clusters and etchants are crossed systematically, so this needn't be a workable etch, and one step's rate isn't a film's etch rate.", "cluster_smiles": "[OH][Al]([OH])(<-[OH2])[NH:2][Al:1](<-[OH2])([Cl])[Cl]", "etchant_smiles": "[OH2:3]", "numbered_atoms": "1 is the centre, 2 leaves it, and 3 or an atom like it attacks. Protons on N, O, S and halogens are free to move, so the names are of the starting forms.", "total_charge": 0, "method": {"search": "A learned potential (OrbMol-v2), with a correction for the solvent that we fitted to DFT, searched at random for the complexes, intermediates and saddles, with protons passing directly or by way of the other molecules. It kept only paths on which the named etchant breaks the named bond, though a water may bind the centre too, and which leave the cluster's other bonds whole. So an attack by another of the molecules, on another bond or on a capping group may be faster. It also left out structures with a further bridge to a metal, which can be much lower. Most of that search ran on a quicker network that we taught to copy the potential, which then refined the lowest. A second search tried more of the waters on each metal, and other ways of sharing them and their protons, at the minima and saddles of the likelier paths, and a third did so again at those that then seemed to decide the barrier. DFT converged those that seemed clearly lower, and ωB97M-V chose among them. B3LYP-D4 binds each of a metal's ligands about 10 kJ/mol more weakly than ωB97M-V. That, and its liking for H₃O⁺, were then allowed for in choosing those forms, the paths and the side wells. All structures are closed shells, so no path by way of radicals, or of the solid's own electrons and holes, was searched.", "structures_and_vibrations": "B3LYP-D4 in PySCF, in a C-PCM continuum of water with SMD's radii (but at least 2 Å for metals), then converged the lowest candidates, followed each saddle downhill to both its ends by relaxations in short steps, and gave the vibrations, by differences of its forces. Its basis is def2-SVP on H to F, and def2-TZVP on heavier atoms without the main groups' f functions, with diffuse functions on N, chalcogens and halogens. Every structure, vibration and energy here is from DFT or beyond. ", "energies": "Final energies are single points by PySCF, in the def2-TZVPD basis with density fitting, in SMD's continuum of water at 25 °C, with SMD18's radii for Br and I and at least 2 Å for each metal. Elements past Kr have def2's scalar-relativistic core potentials, and there is no other relativity, no spin–orbit coupling and no counterpoise correction. The second continuum is C-PCM, with 1.2 times the van der Waals radii (1.32 Å for H, and at least 2.4 Å for metals) and no surface tensions. The values in a vacuum are on the same structures. There most ions with two or more negative charges don't bind their last electrons, which only the basis holds in. CCSD(T) is a composite estimate of its basis limit in a vacuum, with ωB97M-V's solvation energy added: Hartree–Fock in quadruple zeta, MP2's correlation extrapolated from triple and quadruple zeta (both by PySCF), and Psi4's DLPNO-CCSD(T) less its local MP2 in triple zeta, with its normal cut-offs, but for a tight one on pairs and looser ones on triples. The bases are jun-cc-pV(n+d)Z for H, B to F and Al to Cl, cc-pwCVnZ for the d block, and aug-cc-pwCVnZ less its highest diffuse shell for the heavier p block, with core potentials from Cu on. The d block's outer cores and the heavier p block's d shells are correlated, and other cores are frozen. On 14 small reactions of ours, the local approximation was 0.014 eV (0.6% of their mean size) from canonical CCSD(T) on average, and at most 0.04 eV (3%), and bound every complex a little too weakly.", "charges_and_bond_orders": "Charges, Wiberg's bond orders (both in intrinsic atomic orbitals) and frontier levels are ωB97M-V's in SMD. Atoms are numbered by their lines in that point's own structure, and angles are in degrees.", "free_energies": "A free energy adds to each method's energy the zero-point and thermal terms of a rigid rotor and harmonic oscillator, with Grimme's free-rotor entropy for soft modes, at 1 mol/L. Each state is the lowest arrangement that was found for it, with no symmetry number or entropy of conformers, so values are for one bond. Changes of conformer and of hydrogen bonds, the moves of protons away from an intermediate's centre or within the reactants' and products' complexes, and a metal's uptake of water are all taken to be fast.", "barriers_and_rates": "The barrier is the largest rise in free energy along the path, from the separate reactants, their complex, or any intermediate that is reached before that rise's top. B3LYP-D4, with estimated thermal terms, judges which minima off the path are so reached. But where such a minimum seemed deep enough to raise the barrier, and its way in lay within about 30 kJ/mol of that top, ωB97M-V at 25 °C settles it for all methods. Every method's barrier is along the path that is lowest by ωB97M-V, which needn't be its own lowest. Rates are Eyring's, with no tunnelling or recrossing. The continuum is that of pure water at 25 °C at every temperature, which is a rough stand-in for a hot or concentrated bath, and its own entropy is counted in the energy. Bringing molecules together costs a gas's entropy here, so a barrier from the separate reactants probably grows too fast with temperature, by roughly 15 kJ/mol in 100 K, and these rates give no reliable activation energy."}, "known_errors": "These calculations missed their check against measurements, in every method. On 31 measured rates of molecules in water, ωB97M-V's barriers are 13 kJ/mol (17%) off on average, which is over a hundredfold in rate. It orders 49 of 53 clearly different pairs of molecules' rates rightly, but its differences are about as far off as the measured ones are large. Against 19 etch rates of Si, Ge and their compounds, each taken as one site's barrier, it's 27 kJ/mol (30%) off, and orders only 16 of 21 clear pairs rightly, so it doesn't predict selectivities. Its 22 activation energies are 30 kJ/mol (51%) too low on average. No molecule tested an oxidation, fluoride's attack on Si, or any bond of Si or Ge but Si–O, and nothing tested HfO₂, ZrO₂, a low-k film or any III–V compound but AlN. For metals, ωB97M-V's barriers are 15 kJ/mol (29%) too low on average for eight exchanges on dissolved Al and Ga. Against nine etch rates of metals' oxides they are 44 (54%) too low, and order only 8 of 14 clear pairs rightly. In our own tests, three new searches in place of the one, with an earlier and less thorough way of following them up, moved 102 barriers by 4 kJ/mol (6%) on average, 13 of them by over 10, and by at most 26. Converging and vibrating the structures again in a triple-zeta basis on every atom moved 21 smaller cases' barriers by 1.2 kJ/mol (1.4%) on average, and by at most 4. The forces leave out the grid's response. Adding it, on a finer grid, moved 34 structures' free energies by 0.3 kJ/mol on average (0.4% of a typical barrier), and by at most 3.", "separate_reactants": {"about": "The zero of every level is the cluster alone at 1 mol/L, and the etchant together with its waters at 13.8 mol/L, which is pure water's 55.3 shared among such clusters, each in the continuum. The cluster's form has NH₂(Al)(Al) and OH(Al) in place of the named form's NH(Al)(Al) and OH₂(Al), since none was found that is clearly lower by ωB97M-V. Its metal has taken up no more water there, so the other levels include any that it then binds.", "cluster": {"centre": "Al6", "centre's_charge": 1.25, "centre's_neighbours": [{"atoms": "Al6–N5", "group": "NH₂(Al), which leaves", "length_ang": 1.907, "bond_order": 0.47, "charge": -1.07, "hydrogen_bonds_accepted": 0}, {"atoms": "Al6–O7", "group": "OH", "length_ang": 1.756, "bond_order": 0.56, "charge": -0.91, "hydrogen_bonds_accepted": 1, "angle_from_the_leaving_atom": 103}, {"atoms": "Al6–Cl8", "group": "Cl", "length_ang": 2.163, "bond_order": 0.81, "charge": -0.47, "hydrogen_bonds_accepted": 0, "angle_from_the_leaving_atom": 110}, {"atoms": "Al6–Cl9", "group": "Cl", "length_ang": 2.163, "bond_order": 0.79, "charge": -0.47, "hydrogen_bonds_accepted": 0, "angle_from_the_leaving_atom": 108}], "highest_filled_eV": -10.678, "lowest_empty_eV": 0.394}, "etchant_with_its_waters": {"molecules": "4 H₂O", "highest_filled_eV": -11.552}}, "mechanism": "hydrolysis, in which the metal's uptake of water isn't counted as a step of its own", "lowest_path_found": [{"point": "the reactants' complex", "molecules": "Al₂H₁₁NO₆Cl₂ + 2 H₂O", "free_energy_at_25_C_kJ_per_mol": {"ωB97M-V": -22.9, "PBE0-D3(BJ)": -16.2, "r²SCAN-D4": -25.5, "LC-ωPBE-D3(BJ)": -19.8, "ωB97M-V in C-PCM": -36.8}, "energy_without_thermal_terms_by_ωB97M-V_kJ_per_mol": -92.2, "centre": "Al6", "centre's_charge": 1.2, "centre's_neighbours": [{"atoms": "Al6–N5", "group": "NH₂(Al), which leaves", "length_ang": 1.983, "bond_order": 0.41, "charge": -1.04, "hydrogen_bonds_accepted": 0}, {"atoms": "Al6–O7", "group": "OH₂", "length_ang": 1.947, "bond_order": 0.36, "charge": -0.71, "hydrogen_bonds_accepted": 0, "angle_from_the_leaving_atom": 88}, {"atoms": "Al6–Cl8", "group": "Cl", "length_ang": 2.33, "bond_order": 0.61, "charge": -0.58, "hydrogen_bonds_accepted": 0, "angle_from_the_leaving_atom": 91}, {"atoms": "Al6–Cl9", "group": "Cl", "length_ang": 2.331, "bond_order": 0.62, "charge": -0.57, "hydrogen_bonds_accepted": 0, "angle_from_the_leaving_atom": 175}, {"atoms": "Al6–O10", "group": "OH₂", "length_ang": 1.956, "bond_order": 0.34, "charge": -0.73, "hydrogen_bonds_accepted": 0, "angle_from_the_leaving_atom": 91}, {"atoms": "Al6–O11", "group": "OH₂", "length_ang": 1.959, "bond_order": 0.34, "charge": -0.72, "hydrogen_bonds_accepted": 0, "angle_from_the_leaving_atom": 91}]}, {"point": "saddle 1", "what": "Between the two ends of its descents, Al6–N5 breaks and H20 moves from O7 to O3.", "unstable_mode_per_cm": "73i", "that_mode_mostly_changes": ["N5–Al6"], "free_energy_at_25_C_kJ_per_mol": {"ωB97M-V": 39.3, "PBE0-D3(BJ)": 45.2, "r²SCAN-D4": 32.1, "LC-ωPBE-D3(BJ)": 46.3, "ωB97M-V in C-PCM": 30.4}, "energy_without_thermal_terms_by_ωB97M-V_kJ_per_mol": -21.3, "centre": "Al6", "centre's_charge": 1.22, "centre's_neighbours": [{"atoms": "Al6–N5", "group": "NH₂(Al), which leaves", "length_ang": 3.235, "bond_order": 0.07, "charge": -1.09, "hydrogen_bonds_accepted": 0}, {"atoms": "Al6–O7", "group": "OH", "length_ang": 1.805, "bond_order": 0.51, "charge": -0.88, "hydrogen_bonds_accepted": 1, "angle_from_the_leaving_atom": 77}, {"atoms": "Al6–Cl8", "group": "Cl", "length_ang": 2.223, "bond_order": 0.72, "charge": -0.52, "hydrogen_bonds_accepted": 0, "angle_from_the_leaving_atom": 174}, {"atoms": "Al6–Cl9", "group": "Cl", "length_ang": 2.311, "bond_order": 0.63, "charge": -0.56, "hydrogen_bonds_accepted": 0, "angle_from_the_leaving_atom": 82}, {"atoms": "Al6–O10", "group": "OH₂", "length_ang": 1.922, "bond_order": 0.37, "charge": -0.74, "hydrogen_bonds_accepted": 0, "angle_from_the_leaving_atom": 86}, {"atoms": "Al6–O11", "group": "OH₂", "length_ang": 1.906, "bond_order": 0.38, "charge": -0.71, "hydrogen_bonds_accepted": 0, "angle_from_the_leaving_atom": 71}], "other_changing_bonds": [{"atoms": "O3–H20", "length_ang": 1.067, "bond_order": 0.57}, {"atoms": "O7–H20", "length_ang": 1.415, "bond_order": 0.24}]}, {"point": "the products' complex", "molecules": "AlH₉NO₄⁺ + AlH₂O₂Cl₂⁻ + 2 H₂O", "free_energy_at_25_C_kJ_per_mol": {"ωB97M-V": -66.5, "PBE0-D3(BJ)": -64.7, "r²SCAN-D4": -77.6, "LC-ωPBE-D3(BJ)": -63.6, "ωB97M-V in C-PCM": -73.2}, "energy_without_thermal_terms_by_ωB97M-V_kJ_per_mol": -131.3, "centre": "Al6", "centre's_charge": 1.25, "centre's_neighbours": [{"atoms": "Al6–N5", "group": "NH₃(Al), which leaves", "length_ang": 6.035, "bond_order": 0, "charge": -0.8, "hydrogen_bonds_accepted": 0}, {"atoms": "Al6–O7", "group": "OH", "length_ang": 1.749, "bond_order": 0.57, "charge": -0.92, "hydrogen_bonds_accepted": 1}, {"atoms": "Al6–Cl8", "group": "Cl", "length_ang": 2.175, "bond_order": 0.78, "charge": -0.48, "hydrogen_bonds_accepted": 0}, {"atoms": "Al6–Cl9", "group": "Cl", "length_ang": 2.191, "bond_order": 0.74, "charge": -0.48, "hydrogen_bonds_accepted": 1}, {"atoms": "Al6–O12", "group": "OH", "length_ang": 1.753, "bond_order": 0.57, "charge": -0.92, "hydrogen_bonds_accepted": 1}]}], "barrier": {"at_25_C_kJ_per_mol": {"ωB97M-V": 62.2, "PBE0-D3(BJ)": 61.4, "r²SCAN-D4": 57.6, "LC-ωPBE-D3(BJ)": 66.1, "ωB97M-V in C-PCM": 67.2}, "range_over_the_methods_kJ_per_mol": 9.6, "that_range_as_percent_of_ωB97M-V's_barrier": 15, "by_ωB97M-V_it_runs": "from the reactants' complex to saddle 1", "its_parts_by_ωB97M-V_kJ_per_mol": {"energy_in_a_vacuum": 89.0, "the_continuum": -18.1, "zero_point_energy": -8.4, "thermal_enthalpy": 0.0, "minus_T_times_entropy": -0.3}, "the_same_rise_by_the_structures'_B3LYP-D4_kJ_per_mol": 57.0}, "rates": [{"celsius": 25, "barrier_by_ωB97M-V_kJ_per_mol": 62.2, "log10_of_the_rate_per_second_in_pure_water": {"ωB97M-V": 1.9, "PBE0-D3(BJ)": 2.0, "r²SCAN-D4": 2.7, "LC-ωPBE-D3(BJ)": 1.2, "ωB97M-V in C-PCM": 1.0}}, {"celsius": 80, "barrier_by_ωB97M-V_kJ_per_mol": 62.2, "log10_of_the_rate_per_second_in_pure_water": {"ωB97M-V": 3.7, "PBE0-D3(BJ)": 3.8, "r²SCAN-D4": 4.3, "LC-ωPBE-D3(BJ)": 3.1, "ωB97M-V in C-PCM": 2.9}}, {"celsius": 160, "barrier_by_ωB97M-V_kJ_per_mol": 65.0, "log10_of_the_rate_per_second_in_pure_water": {"ωB97M-V": 5.1, "PBE0-D3(BJ)": 4.4, "r²SCAN-D4": 6.0, "LC-ωPBE-D3(BJ)": 4.3, "ωB97M-V in C-PCM": 4.8}}], "net_reaction": {"about": "That bond's reaction with the neutral reagent, between separate molecules in the continuum with no explicit water, each at 1 mol/L but for water, which is pure. The form of [OH][Al]([OH])(<-[OH2])[NH][Al](<-[OH2])([Cl])[Cl] that is used has NH₂(Al)(Al) and OH(Al) in place of the named form's NH(Al)(Al) and OH₂(Al), since none was found that is clearly lower by ωB97M-V. The form of [NH2][Al]([OH])([OH])<-[OH2] that is used has NH₃(Al) and OH(Al) in place of the named form's NH₂(Al) and OH₂(Al), since none was found that is clearly lower by ωB97M-V. Against eight measured equilibria, ωB97M-V's net reactions are 28 kJ/mol (109%) too favourable for the four in which HF replaces a borate's OH, and 6 (47%) off on average for the rest.", "smiles": "O + [OH][Al]([OH])(<-[OH2])[NH][Al](<-[OH2])([Cl])[Cl] >> [NH2][Al]([OH])([OH])<-[OH2] + [OH][Al](<-[OH2])([Cl])[Cl]", "free_energy_at_25_C_kJ_per_mol": {"ωB97M-V": -27.9, "PBE0-D3(BJ)": -20.1, "r²SCAN-D4": -25.6, "LC-ωPBE-D3(BJ)": -22.8, "CCSD(T)": -30.3, "ωB97M-V in C-PCM": -21.4}, "energy_without_thermal_terms_by_ωB97M-V_kJ_per_mol": -2.8}, "starts_in_the_search": 11779, "series": ["MCl₂(H₂O)–NHM(OH)₂(H₂O), in which what changes is the element M", "AlCl₂(H₂O)–NHAl(OH)₂(H₂O) with each etchant"], "structures_ang": {"the separate cluster": ["O -1.028 2.633 0.180", "Al -0.189 1.245 -0.426", "O 0.377 1.184 -2.060", "O 1.226 1.068 0.761", "N -1.105 -0.417 -0.158", "Al -0.098 -1.999 0.186", "O 1.211 -1.407 1.197", "Cl -1.338 -3.459 1.192", "Cl 0.607 -2.786 -1.702", "H -1.687 3.067 -0.378", "H 0.851 1.942 -2.426", "H -1.715 -0.580 -0.970", "H 1.270 1.646 1.541", "H -1.755 -0.280 0.627", "H 1.995 -1.943 1.383", "H 1.378 0.087 1.054"], "the reactants' complex": ["O -2.852 0.939 -0.073", "Al -1.559 0.074 0.751", "O -0.665 1.152 1.847", "O -1.912 -1.418 1.615", "N -0.422 -0.511 -0.654", "Al 1.516 -0.122 -0.815", "O 1.031 1.712 -1.255", "Cl 1.520 -0.859 -3.026", "Cl 3.752 0.527 -0.925", "O 1.627 0.332 1.084", "O 1.970 -1.932 -0.221", "O -1.418 2.472 -1.807", "O 0.394 -2.874 1.653", "H -3.499 1.430 0.453", "H -0.769 2.104 1.703", "H -2.329 -1.366 2.486", "H 2.399 0.864 1.329", "H -0.833 -0.183 -1.533", "H 0.097 2.000 -1.515", "H 1.667 2.248 -1.752", "H 0.794 0.757 1.492", "H -0.514 -1.529 -0.716", "H 1.382 -2.313 0.512", "H 2.007 -2.593 -0.931", "H -1.692 2.250 -2.710", "H -2.032 1.962 -1.213", "H 0.801 -2.760 2.525", "H -0.461 -2.365 1.695"], "saddle 1": ["O 3.040 2.448 -0.659", "Al 1.911 1.190 -0.222", "O 2.231 0.740 1.548", "O 0.270 1.875 -0.304", "N 1.797 -0.455 -0.944", "Al -0.492 -1.665 0.995", "O 0.826 -1.212 2.143", "Cl -2.212 -2.477 2.146", "Cl 0.539 -3.658 0.444", "O -1.132 0.143 1.124", "O -1.156 -1.644 -0.791", "O -1.475 0.670 -1.951", "O -3.488 0.702 -0.011", "H 3.982 2.232 -0.690", "H 2.281 1.416 2.241", "H 0.137 2.815 -0.124", "H -2.069 0.292 0.812", "H 2.447 -1.208 -0.732", "H 1.443 -1.938 2.313", "H 1.628 -0.077 1.878", "H -0.600 0.861 0.664", "H 1.378 -0.632 -1.854", "H -1.267 -0.778 -1.306", "H -0.788 -2.312 -1.391", "H -1.302 0.766 -2.899", "H -0.795 1.217 -1.472", "H -4.101 -0.046 -0.077", "H -3.033 0.737 -0.879"], "the products' complex": ["O 0.898 0.133 0.953", "Al 1.301 0.838 -0.727", "O 3.007 1.094 -1.104", "O -0.121 1.128 -1.759", "N 1.052 2.708 0.053", "Al -1.140 -2.912 0.232", "O -0.567 -2.486 -1.364", "Cl -1.427 -5.055 0.469", "Cl -3.061 -1.947 0.654", "O 1.498 -0.963 -1.448", "O -2.321 1.207 -0.167", "O 0.131 -2.313 1.280", "O -1.004 1.468 2.197", "H 0.645 -0.848 1.056", "H 3.416 1.928 -0.841", "H -0.314 0.460 -2.431", "H -1.537 1.178 -0.782", "H 1.274 3.418 -0.651", "H -1.137 -2.538 -2.143", "H 1.653 2.906 0.859", "H 0.691 -1.582 -1.449", "H 0.092 2.899 0.355", "H -1.593 1.419 1.397", "H -2.602 0.279 -0.085", "H 2.270 -1.482 -1.178", "H 0.110 -2.527 2.223", "H 0.238 0.638 1.520", "H -1.454 0.952 2.882"]}, "run_times": ["search by a learned potential (OrbMol-v2) plus a model of solvation (28 atoms): 695 s on 32 vCPUs (AMD EPYC).", "convergence of saddles, with the descents to their ends, by B3LYP-D4 in C-PCM water, in PySCF, 3 runs (28 atoms): 438 to 1,090 s each on 16 vCPUs (AMD EPYC, Intel Xeon).", "relaxation of the lowest candidates by B3LYP-D4 in C-PCM water, in PySCF, 3 runs (28 atoms): 445 to 802 s each on 16 vCPUs (Intel Xeon).", "search by a learned potential (OrbMol-v2) plus a model of solvation, 10 runs (11 to 28 atoms): 48 to 862 s each on 16 vCPUs (AMD EPYC, Intel Xeon).", "vibrations by B3LYP-D4 in C-PCM water, in PySCF, 3 runs (28 atoms): 725 to 845 s each on 32 vCPUs (AMD EPYC, Intel Xeon).", "def2-TZVPD single points in PySCF, in four functionals in SMD water, and in ωB97M-V also in C-PCM and a vacuum, 5 runs (28 atoms): 633 to 842 s each on 8 vCPUs (AMD EPYC).", "relaxation of the lowest candidates by B3LYP-D4 in C-PCM water, in PySCF (16 atoms): 231 s on 8 vCPUs (AMD EPYC).", "vibrations by B3LYP-D4 in C-PCM water, in PySCF (16 atoms): 343 s on 16 vCPUs (AMD EPYC).", "relaxation of the lowest candidates by B3LYP-D4 in C-PCM water, in PySCF, 4 runs (3 to 12 atoms): 17 to 133 s each on 4 vCPUs (AMD EPYC).", "vibrations by B3LYP-D4 in C-PCM water, in PySCF, 4 runs (3 to 12 atoms): 7 to 235 s each on 4 vCPUs (AMD EPYC, Intel Xeon).", "search by a learned potential (OrbMol-v2) plus a model of solvation, 2 runs (3 to 8 atoms): 10 to 163 s each on 4 vCPUs (AMD EPYC).", "def2-TZVPD single points in PySCF, in four functionals in SMD water, and in ωB97M-V also in C-PCM and a vacuum, 5 runs (3 to 16 atoms): 18 to 357 s each on 4 vCPUs (AMD EPYC)."]}